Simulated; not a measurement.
{"property": "XPS core-level shifts at a defect", "host": "hexagonal La₂O₃", "formula": "La2O3", "space_group": "P-3m1", "defect": "Y on a site of La next to a vacancy of O", "symbol": "Y_La–v_O(0)", "charge": 0, "series": ["Core-level shifts of Y in hexagonal La₂O₃", "Core-level shifts of the host's atoms around a guest on a site of La next to a vacancy of O in hexagonal La₂O₃"], "method": "Every value is calculated by DFT, and not measured, in the plane-wave PAW program VASP 6.6.1. The cell has 120 sites, on a lattice from r²SCAN in our DFT code, with one mean-value k-point, a cutoff of 410 eV and the PAW files La, O and Y_sv. The start is the lowest state of this charge in an earlier search of many sites, shapes and spins, in r²SCAN and HSE06. Its relaxation is in the meta-GGA r²SCAN, as a closed shell. That state's bonds, charges and core levels are used to choose at most three atoms, within 5.5 Å of the defect. On that structure, r²SCAN, the screened hybrid HSE06 and the GGA PBEsol give each one's binding energy as the difference of two total energies (ΔSCF), without and with a whole core hole. Its electron leaves the cell, the valence electrons relax, and the atoms and the other core electrons are held. The hole has no spin, and there is no spin–orbit coupling. Such an energy holds a constant of the PAW file, so only its shift is given, from a reference in the same supercell. Our own code aligns each cell with the perfect one by its far atoms' core levels, and takes out the potential of a charged defect's images, as Kumagai and Oba's point charges (Phys. Rev. B 89, 195205) in the crystal's calculated static permittivity. Bader charges are from critic2, with the smooth valence density summed in the whole density's basins, so they can differ from all-electron ones. The warm-ups start from neutral atoms' density, which in a charged cell draws a harmless warning from VASP's mixer (BRMIX).", "definitions": "A positive shift is to a higher binding energy. It's that between two peaks of one sample, with one Fermi level, in the limit of few defects. A defect that moves the Fermi level also moves all the peaks together, which isn't counted. A charged defect's own potential is counted, with no screening by free carriers or by a nearby defect of the other sign. The initial-state part is from the Kohn–Sham core level in the ground state, and the screening part is the rest, which is negative where the electrons screen the hole better than at the reference. The final state is the one that an SCF with a closed shell reached, and there are no satellites, widths or intensities. Few atoms lie beside a dilute defect, so a shift doesn't show that its peak could be seen. A small v is a vacancy.", "lab_check": "This method missed its lab check, whose mark was a mean miss of 25%. On 36 shifts of a host's atom with one or two known bonds changed, r²SCAN's mean miss was 0.63 eV, or 56% of the measured shifts' mean size (59% in HSE06 and 52% in PBEsol). Of the 34 that were measured at 0.3 eV or more, it gave 33 the right sign and 1 almost no shift, but it gave the smaller shift of Si–H in silicon the wrong sign. All are lines of O, C, Si, Ge or As, so no metal's line was checked, and none was measured at a lone defect in a bulk crystal. They are of the same bond at a surface, at an interface or in a film, where its strain, screening and charge differ. Our shift was too large in 13 of the 14 where our defect was charged (mostly O–H), and too small in 15 of the 22 where it was neutral. On 6 shifts between two forms of a guest, mostly in heavily doped or implanted samples, r²SCAN's mean miss was 2.55 eV (89%), with every sign right. Most of that miss is from two shifts in SiO₂ between forms of opposite charge, which it made about 2.5 times too large.", "known_error": "In our tests in r²SCAN, a cell about twice as large moved 35 shifts at 16 charged defects by a mean 0.02 eV (1.5% of their mean size) and at most 0.08, and 12 shifts at 6 neutral ones by a mean 0.04 eV (6%) and at most 0.15, at a deep defect in silicon. A cutoff of 600 eV with harder PAW files for the light elements moved 20 shifts by a mean 0.01 eV (0.7%). Like atoms' core levels in the perfect cells differ by up to 0.04 eV, and mostly by under 0.01, so a shift of under 0.1 eV means little. Searching 61 defects again, with three times the random moves, found a lower state at 7 of their 183 stable charges (4%).", "notes": ["In r²SCAN 0.49 electrons lie in Bader basins with no nucleus, in the vacancy or in bonds, and no atom's charge counts them."], "lines": [{"line": "Y 3d", "atom": "Y1", "which": "the defect's own Y", "neighbours_in_r²SCAN": "6 O at 2.22 to 2.80 Å", "Bader_charge_in_r²SCAN_e": 2.03, "against": "the line of Y_La(0) in the same crystal", "note": "With the hole the far atoms feel only part of the charge that they do of a hole in the perfect crystal (73% in r²SCAN and 74% in PBEsol). So some charge may have fallen towards that hole, or another final state may lie close by, and this shift is less sure.", "shift_eV": {"r²SCAN": -0.58, "HSE06": -0.59, "PBEsol": -0.49}, "agreement_between_methods": "The three methods agree on the sign. They span 0.10 eV, or 18% of their mean size.", "parts_in_r²SCAN_eV": {"initial_state": -0.13, "screening": -0.45}, "alignment_and_images_included_in_r²SCAN_eV": -0.02, "reference_sites_in_r²SCAN": [{"neighbours": "7 O at 2.25 to 2.69 Å", "Bader_charge_e": 2.19}]}, {"line": "O 1s", "atom": "O11", "which": "the O whose bonds the defect changes most, or one of several such, which is on or near a site of its own, 2.8 Å from the nearest part of the defect", "neighbours_in_r²SCAN": "5 La at 2.68 to 2.75 Å and 1 Y at 2.80 Å", "Bader_charge_in_r²SCAN_e": -1.45, "against": "the line of O on the same kind of site in the perfect crystal", "shift_eV": {"r²SCAN": -0.06, "HSE06": -0.08, "PBEsol": -0.06}, "shift_from_the_mean_line_of_all_its_sites_eV": {"r²SCAN": -0.32, "HSE06": -0.34, "PBEsol": -0.32}, "agreement_between_methods": "The three methods agree that it's within 0.1 eV of zero. They span 0.02 eV.", "parts_in_r²SCAN_eV": {"initial_state": -0.02, "screening": -0.04}, "alignment_and_images_included_in_r²SCAN_eV": -0.14, "reference_sites_in_r²SCAN": [{"is_this_atom's": true, "share": 0.33, "neighbours": "6 La at 2.73 Å", "Bader_charge_e": -1.44, "shift_from_the_mean_eV": -0.26}, {"share": 0.67, "neighbours": "4 La at 2.37 to 2.45 Å", "Bader_charge_e": -1.36, "shift_from_the_mean_eV": 0.13}]}], "structure_in_r²SCAN": {"shape": "One Y lies on a 7-fold site of La, with 6 O at 2.22 to 2.80 Å. A 6-fold site of O is empty, 2.84 Å from the Y. The empty site of O is of kind 1 of 2, which has 6 La at 2.73 Å in the perfect crystal.", "largest_force_eV_per_Å": 0.03, "triplet_above_the_closed_shell_at_this_structure_and_k_point_eV": 0.84, "nearest_and_most_shifted_atoms": {"columns": "atom, x, y and z (Å from the defect's middle), Bader charge (e), and initial-state shift (eV; La 3d, O 1s and Y 3d) from its own site in the perfect crystal, or for one of the defect's own atoms from its reference", "rows": ["Y1 0.000 -1.151 -0.835 +2.03 -0.13", "O2 0.002 -3.313 -1.334 -1.39 +0.02", "O3 -1.868 -0.024 -1.332 -1.40 +0.01", "O4 1.869 -0.026 -1.333 -1.40 +0.01", "O5 0.000 -1.133 -3.131 -1.38 +0.00", "La6 2.000 2.272 -0.716 +1.94 -0.09", "La7 -2.000 2.274 -0.715 +1.94 -0.09", "La8 1.995 -0.033 2.366 +1.94 -0.14", "La9 -1.994 -0.032 2.366 +1.94 -0.14", "O10 -1.948 -2.253 0.841 -1.45 -0.02", "O11 1.951 -2.255 0.843 -1.45 -0.02", "La12 0.002 3.492 2.376 +1.95 -0.12", "O13 -1.936 2.267 2.991 -1.38 -0.01", "O14 1.938 2.266 2.992 -1.38 -0.01", "O15 0.001 3.399 -1.343 -1.38 +0.00", "O16 0.000 -1.102 3.057 -1.37 -0.05", "O17 0.000 5.748 3.015 -1.36 +0.05", "La18 0.001 3.411 -3.785 +2.08 +0.04"]}, "references": {"Y_La(0)": "One Y lies on a 7-fold site of La, with 7 O at 2.25 to 2.69 Å."}, "primitive_cell_Å": ["3.9352 0.0000 0.0000", "-1.9676 3.4080 0.0000", "0.0000 0.0000 6.1270"], "supercell_matrix": [[2, 4, 0], [2, -2, 0], [-1, -2, -2]], "nearest_image_Å": 13.6}, "run_times": ["r²SCAN relaxation in VASP, with core levels and a triplet's single point, 2 runs (119 to 120 atoms): 2,207 to 3,187 s each on 16 vCPUs (AMD EPYC, Intel Xeon).", "r²SCAN relaxation of the perfect cell in VASP, with core levels (120 atoms): 1,021 s on 16 vCPUs (AMD EPYC).", "r²SCAN single point in VASP, and its Bader charges in critic2, 3 runs (119 to 120 atoms): 481 to 1,369 s each on 16 vCPUs (AMD EPYC).", "r²SCAN single points without a core hole and with each, in VASP, from a semilocal warm-up, 3 runs (119 to 120 atoms): 2,306 to 2,895 s each on 16 vCPUs (AMD EPYC, Intel Xeon).", "HSE06 single point without a core hole, in VASP, from a semilocal warm-up, 3 runs (119 to 120 atoms): 1,509 to 2,040 s each on 16 vCPUs (AMD EPYC, Intel Xeon).", "HSE06 single point with a core hole, in VASP, from a semilocal warm-up, 5 runs (119 to 120 atoms): 1,027 to 1,683 s each on 16 vCPUs (AMD EPYC, Intel Xeon).", "PBEsol single points without a core hole and with each, in VASP, from a semilocal warm-up, 3 runs (119 to 120 atoms): 617 to 1,007 s each on 16 vCPUs (AMD EPYC).", "PBEsol single point without a core hole, in VASP, from a semilocal warm-up (120 atoms): 292 s on 16 vCPUs (AMD EPYC)."]}